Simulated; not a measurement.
{"formula": "K2Mn3I8", "space_group": "C2/m", "property": "magnetic ordering temperature, exchange couplings and magnons", "method": {"name": "r²SCAN+U+rVV10 (U = 1.7 eV on Mn) fit to collinear orders' energies, with a classical Monte Carlo", "program": "The DFT code and UppASD 6.0.2", "known_error": "On oxides and fluorides with a U it was mostly too low, and came within a quarter of the measured ordering temperature for 7 of 9 in our first test but only 1 of 11 in a second, where it gave 0.1 to 2 times the measured one, and it was far too high for a ferromagnetic iodide."}, "notes": ["The couplings are from the energies of collinear orders, with the relaxed crystal held. 15 runs were made, in cells of up to 26 atoms. The k-meshes have 12 to 24 points.", "The Curie–Weiss temperature is much rougher than an ordering temperature, and can have the wrong sign where couplings compete.", "With the same couplings, quantum spins S would have mean-field and Curie–Weiss temperatures (S + 1)/S times as large as these classical ones.", "With a U the couplings and magnons may still be too strong. Classical spins order too low, which can hide that in the temperature.", "An element's sites are numbered as they come in the structure.", "The values leave out spin–orbit coupling.", "The remaining notes are on the crystal's structure and ground state.", "In our tests on five chlorides and bromides, the gap in r²SCAN with a U was up to 1.5 eV too narrow.", "With spin–orbit coupling a gap in r²SCAN+U+rVV10 is usually too narrow, so it needn't be nearer the real one than the gap without.", "r²SCAN+U+rVV10 can choose the wrong magnetic order, or give one to a crystal that really has none."], "caution": "Some of these results are doubtful; see the notes after them.", "values": {"neel_temperature_K": null}, "structure": {"cell": {"a": 16.816, "b": 8.496, "c": 7.419, "beta": 107.25}, "sites": [["K", "4i", 0.257, 0, 0.8332], ["Mn", "2a", 0, 0, 0], ["Mn", "4h", 0, 0.2596, 0.5], ["I", "4i", 0.1021, 0, 0.3992], ["I", "4i", 0.3905, 0, 0.5602], ["I", "8j", 0.099, 0.2413, 0.8948]], "relaxed_in": "r²SCAN+U+rVV10 (U = 1.7 eV on Mn)", "starting_structure": "a calculated one from the Alexandria database"}, "ground_state": {"method": "r²SCAN+U+rVV10", "program": "dft", "energy_above_hull_meV_per_atom": 40, "magnetic_order": "antiferromagnetic"}, "notes_on_the_results": {"notes": ["The fit is too poor for any of the figures below to be given as a value. Such a misfit comes from couplings of more than two spins, from orbitals that are filled differently in different orders, or from longer couplings than could be fitted.", "They are fitted to E = −Σ J e·e over pairs of unit vectors, so a positive J favours parallel spins. There are 7 couplings, out to 8.4 Å, which take in those of longer bonds. Of the couplings, 2 are too small to tell from none, and taken as none. The fit misses the energies by 0.17 meV per spin, where those energies span 2.6 meV per spin. The spins are Mn1 5.0 and Mn2 5.0 μB, by the orders' net moments.", "The chief couplings in meV, each with the first atom's number of such neighbours and how their spins lie: Mn2–Mn2 −0.49 (1 at 4.08 Å, opposed), +0.56 (1 at 4.41 Å, parallel); Mn1–Mn2 +0.80 (4 at 4.32 Å, parallel), −0.14 (4 at 7.30 Å, opposed); Mn1–Mn1 −0.98 (2 at 7.42 Å, parallel).", "All of one atom's couplings add up to: Mn1 +1.80, Mn2 +2.93 meV. In such a sum each counts as positive where it favours this order. In the model, parallel spins lie 0.71 meV per spin above this order, with the structure held.", "This order isn't quite stable in the model, but cooling it in UppASD finds nothing that is lower by a thousandth of its energy.", "In a classical Monte Carlo (UppASD) it orders at 1.6 K, against 10 K in mean field. In two directions or three the order has next to no stiffness against a slow twist, since its couplings are weak there, or cancel. The Monte Carlo's figure then rests on what little holds the order together, and on the shape of the sample that was simulated, so it isn't given as a value. Whether and where the real crystal orders would also depend on quantum fluctuations and on the anisotropy, which is left out. The Curie–Weiss temperature is +4.4 K for these classical spins.", "Since this order isn't stable in the model, it has no magnons.", "The remaining notes are on the crystal's structure and ground state.", "The ground state's band edges weren't searched for again with spin–orbit coupling, so its gap with that may be too wide."]}, "run_times": {"this_property": ["r²SCAN+U+rVV10 single point, 12 runs (26 atoms, 12 k-points, spin-polarised): 11 to 43 s each on 16 vCPUs, summing to 5.0 min.", "r²SCAN+U+rVV10 single point, 3 runs (13 atoms, 24 k-points, spin-polarised): 26 to 35 s each on 4 vCPUs (Intel Xeon), summing to 88 s.", "UppASD, classical Heisenberg Monte Carlo temperature scan with the model's ground state (6 spins and 22 couplings per cell, supercells of some thousands of spins): 40 s on 16 vCPUs (AMD EPYC).", "Together these used 97 vCPU-minutes."]}}